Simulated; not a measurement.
{"formula": "ErIrGe2", "space_group": "Immm", "property": "plasma frequency and Fermi velocity", "method": {"name": "r²SCAN", "program": "Our DFT code and BoltzTraP2 26.3.1", "known_error": "In our tests on 28 metals, its plasma frequencies missed the measured ones by 13% in the median and were mostly too high, most of all in the magnets Fe and FeSn, at 1.7 and 2.6 times the measured."}, "notes": ["BoltzTraP2 interpolated the bands from 8015 irreducible k-points. The sums over the Fermi surface are at 300 K, without spin–orbit coupling. The plasma frequency is Drude's, unscreened. All electrons are taken to have one mean free path λ, which isn't calculated. Correlations that make electrons heavier are left out.", "The remaining notes are on the crystal's structure and ground state.", "Er is calculated as trivalent, with its 4f electrons held in the core, so their moment and levels are left out. Its PAW file is pslibrary's, regenerated with an added f projector that was set by agreement with VASP.", "The ground state's values with spin–orbit coupling are our DFT code's without it, plus the changes that VASP finds in r²SCAN, since our DFT code can't add it with our PAW files that hold 4f electrons in the core."], "values": {"plasma_frequency_eV": 3.36, "rms_fermi_velocity_1e5_m_per_s": 5.39, "resistivity_times_mean_free_path_1e-16_ohm_m2": 25.3, "lowest_plasma_frequency_eV": 2.42, "highest_plasma_frequency_eV": 4.64, "resistivity_times_mean_free_path_along_best_axis_1e-16_ohm_m2": 13.4, "resistivity_times_mean_free_path_along_worst_axis_1e-16_ohm_m2": 47.4}, "structure": {"cell": {"a": 4.221, "b": 8.801, "c": 16.029}, "sites": [["Er", "4g", 0, 0.2394, 0], ["Er", "4i", 0, 0, 0.2052], ["Ir", "8l", 0, 0.249, 0.3552], ["Ge", "4i", 0, 0, 0.423], ["Ge", "4j", 0.5, 0, 0.0763], ["Ge", "8l", 0, 0.3467, 0.2019]], "relaxed_in": "r²SCAN", "starting_structure": "a measured one from the Crystallography Open Database"}, "ground_state": {"method": "r²SCAN", "program": "our DFT code", "energy_above_hull_meV_per_atom": 0, "magnetic_order_without_4f_moments": "none"}, "notes_on_the_results": {"notes": ["The plasma frequency is 4.64 eV along a, 2.53 along c and 2.42 along b, with a root mean square of 3.36. On their own k-mesh, these sums have 0.28 states per eV and atom at the Fermi level.", "The resistivity times λ is 13.4 × 10⁻¹⁶ Ω m² along a, 44.0 along c and 47.4 along b, with a harmonic mean of 25.3."]}, "run_times": {"this_property": ["Our DFT code, r²SCAN single point with band energies, 18 runs (16 atoms, 160 k-points): from 14 s (bands at 60 k-points) to 90 s (bands at 1,145 k-points) on 16 vCPUs (AMD EPYC), summing to 18 min.", "BoltzTraP2, band interpolation and Boltzmann transport, 5 runs (16 atoms, 7 bands): from 3 s (60 irreducible k-points) to 37 s (2,392 irreducible k-points) on 4 vCPUs (AMD EPYC), summing to 57 s.", "BoltzTraP2, band interpolation and Boltzmann transport (16 atoms, 7 bands, 8,015 irreducible k-points): 3.2 min on 32 vCPUs (AMD EPYC).", "Together these used 6.5 vCPU-hours."]}}